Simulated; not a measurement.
{"formula": "Cs2GeO2S", "space_group": "C2/m", "property": "orbital make-up of the electronic states", "method": {"name": "r²SCAN+rVV10, with Löwdin's projections of the states", "program": "our DFT code", "known_error": "In our tests on 61 crystals, our DFT code and VASP agreed within 0.05 eV on a centre and 1 point on a share nine times in ten, but another choice of orbitals often changes a share by 10 to 60% of itself, and typically moves a centre by 0.1 eV, or by 0.3 for an early metal's d and 0.7 for a metal's p."}, "notes": ["Our DFT code projects the states on free atoms' orbitals, made orthogonal by Löwdin's method, and our own script averages over energy, so counts and shares are approximate.", "A shell's centre is the mean energy of the middle 80% of its filled states, over all its element's atoms, and its marks are the means around their 10% and 90% points. Its count includes its share of the bonds, so a formally empty shell has one too.", "Energies are from the valence-band top, and states are counted down to −12 eV, or −17 for Cs 5p and Ge 4s. A shell may have gaps between its marks, so its centre is a mean and needn't be a level. Weight in a distant band can pull a mark far out, and the centre too.", "The shares of the highest filled and the lowest empty state are means over any states that are degenerate with them. Those within 0.3 eV can differ, since a flatter band nearby can outweigh that state.", "The empty d shell of Cs isn't projected on, so the other atoms' shares take in part of that weight.", "These states are calculated without spin–orbit coupling, which would split Cs 5p.", "The remaining notes are on the crystal's structure and ground state.", "The gap in r²SCAN+rVV10 is typically 20 to 30% too narrow, by our tests."], "caution": "Some of these results are doubtful; see the notes after them.", "values": {"filled_shells": {"Cs 5p": {"electrons_per_atom": 5.9, "centre_eV": -7.15, "lower_mark_eV": -7.6, "upper_mark_eV": -6.5}, "Ge 4s": {"electrons_per_atom": 0.7, "centre_eV": -7.2, "lower_mark_eV": -11.6, "upper_mark_eV": -4.9}, "Ge 4p": {"electrons_per_atom": 1.4, "centre_eV": -4.46, "lower_mark_eV": -11.5, "upper_mark_eV": -1.5}, "O 2p": {"electrons_per_atom": 5.1, "centre_eV": -2.05, "lower_mark_eV": -5.5, "upper_mark_eV": -0.6}, "S 3p": {"electrons_per_atom": 5.0, "centre_eV": -0.83, "lower_mark_eV": -4.0, "upper_mark_eV": -0.1}}, "shares_within_0.3_eV_of_the_valence_band_top_percent": {"S 3p": 75, "O 2p": 19, "Ge 4p": 1, "the rest": 5}, "shares_within_0.3_eV_of_the_conduction_band_bottom_percent": {"Ge 4s": 10, "S 3p": 8, "O 2p": 7, "the rest": 75}, "shares_of_the_highest_filled_state_percent": {"S 3p": 78, "O 2p": 17, "Ge 4p": 1, "the rest": 5}, "shares_of_the_lowest_empty_state_percent": {"Ge 4s": 8, "S 3p": 7, "O 2p": 5, "the rest": 80}}, "structure": {"cell": {"a": 13.242, "b": 6.828, "c": 8.967, "beta": 127.92}, "sites": [["Cs", "4i", 0.0864, 0, 0.3104], ["Cs", "4i", 0.3524, 0, 0.2481], ["Ge", "4i", 0.3887, 0, 0.8241], ["O", "4g", 0, 0.3142, 0], ["O", "4i", 0.3831, 0, 0.6281], ["S", "4i", 0.2065, 0, 0.7728]], "relaxed_in": "r²SCAN+rVV10", "starting_structure": "a calculated one from the Open Quantum Materials Database"}, "ground_state": {"method": "r²SCAN+rVV10", "program": "our DFT code", "energy_above_hull_meV_per_atom": 32, "magnetic_order": "none"}, "notes_on_the_results": {"notes": ["What a shell has below the lowest energy that is counted, as in the 2s bands of N, O and F, is left out, so its count can be short. That limit may run through a band here, so the marks and centres of Ge 4p may depend on it.", "The highest energy at which Cs 5p holds most of the states is −6.37 eV, and the next band begins 0.50 eV above that.", "The rest of the states lies in shells that aren't named, such as most elements' outer s, or in no orbital, as between the atoms. At the conduction-band bottom it is so large that the named shells are a poor description. Most metals' empty p shells aren't projected on, so their neighbours' counts and shares take in part of that weight."]}, "run_times": {"this_property": ["Our DFT code, r²SCAN+rVV10 single point with density of states (12 atoms, 5×5×5 k-mesh, 10×10×10 k-mesh for the density of states): 53 s on 16 vCPUs (Intel Xeon)."]}}